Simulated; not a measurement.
{"formula": "Mg14MnBi", "space_group": "P-6m2", "property": "relaxed structure and formation energy", "method": {"name": "r²SCAN", "program": "dft", "known_error": "On magnetic metals in our tests, it missed measured formation enthalpies by 0.08 eV per atom and volumes by 2% on average. Its competing phases and elements may have used any of our builds. Put on one zero, their energies agreed within 0.13 meV per atom in nine of ten, but about one magnetic run in fifty ended in another state."}, "notes": ["A learned potential took the relaxation's first steps, and DFT finished it. No distortion of lower symmetry was looked for, except any that an order of spins or orbitals brings, so the crystal may be unstable against one.", "The values with spin–orbit coupling rest on a further run, with no atom moved and the spins started along c. All the others leave it out.", "The hull is built from a list of measured and predicted phases of these elements, in the same method. Most of those were relaxed by a learned potential and then loosely by DFT, which in a few left the potential's cell as it was.", "In our tests the cohesive energies of 22 transition metals missed by 0.4 eV per atom on average, and a compound carries its elements' errors in proportion.", "Without spin–orbit coupling, which lowers free atoms of Tl, Pb, Bi and Po, the cohesive energy is too high.", "The states at the Fermi level are averaged over about 0.1 eV.", "A label such as Mg1 counts that element's sites, in the structure's order.", "The relaxed crystal is itself among the listed phases, one from the Materials Project.", "r²SCAN can give a metal moments that are too large, or that the real one lacks, and can choose the wrong order."], "structure": {"cell": {"a": 6.343, "c": 10.293}, "sites": [["Mg", "2g", 0, 0, 0.2491], ["Mg", "3j", 0.8336, 0.1664, 0], ["Mg", "3k", 0.8335, 0.1665, 0.5], ["Mg", "6n", 0.4995, 0.5005, 0.2406], ["Mn", "1c", "1/3", "2/3", 0], ["Bi", "1d", "1/3", "2/3", 0.5]], "relaxed_in": "r²SCAN", "before_relaxation": {"source": "a calculated one from the Alexandria database", "space_group": "P-6m2", "cell": {"a": 6.383, "c": 10.246}, "sites": [["Mg", "2g", 0, 0, 0.2514], ["Mg", "3j", 0.8345, 0.1655, 0], ["Mg", "3k", 0.8325, 0.1675, 0.5], ["Mg", "6n", 0.4982, 0.5018, 0.238], ["Mn", "1c", "1/3", "2/3", 0], ["Bi", "1d", "1/3", "2/3", 0.5]]}}, "values": {"formation_energy_eV_per_atom": 0.005, "energy_above_hull_meV_per_atom": 57, "cohesive_energy_eV_per_atom": 1.84, "band_gap_eV": 0.0, "states_at_fermi_level_per_eV_per_atom": 0.42, "unenhanced_sommerfeld_coefficient_mJ_per_K2_per_mol_of_atoms": 0.99, "density_g_per_cm3": 2.8, "volume_Å3_per_atom": 22.42, "magnetic_order": "antiferromagnetic", "kind_of_order_is_decided_in_this_method": true, "net_moment_μB_per_formula_unit": 0.0, "formation_energy_with_spin_orbit_eV_per_atom": 0.011, "band_gap_with_spin_orbit_eV": 0.0, "states_at_fermi_level_with_spin_orbit_per_eV_per_atom": 0.42, "dimensions_of_bonding": 3, "is_polar": false, "nearest_neighbours_Å": {"Mg–Mg": 3.08, "Mg–Mn": 3.08, "Mg–Bi": 3.17}, "neighbours": {"Mg1": "12 Mg (3 at 3.15, 3 at 3.16 and 6 at 3.17 Å) [anticuboctahedron]", "Mg2": "10 Mg at 3.08 to 3.18 Å and 2 Mn at 3.17 Å [anticuboctahedron]", "Mg3": "10 Mg (2 at 3.16, 4 at 3.17 and 4 at 3.24 Å) and 2 Bi at 3.17 Å [anticuboctahedron]", "Mg4": "1 Mn at 3.08 Å, 10 Mg at 3.08 to 3.24 Å and 1 Bi at 3.23 Å [anticuboctahedron]", "Mn": "12 Mg (6 at 3.08 and 6 at 3.17 Å) [anticuboctahedron]", "Bi": "12 Mg (6 at 3.17 and 6 at 3.23 Å) [anticuboctahedron]"}, "lowest_mixture_of_other_formulas": [{"formula": "Mg", "share_of_atoms": 0.719}, {"formula": "Mg3Bi2", "space_group": "Ia-3", "share_of_atoms": 0.156, "formation_energy_eV_per_atom": -0.324, "structure_is_from": "the Materials Project"}, {"formula": "MgMn", "space_group": "Fd-3m", "share_of_atoms": 0.125, "formation_energy_eV_per_atom": -0.008, "structure_is_by_analogy": true}], "energy_above_that_mixture_meV_per_atom": 57}, "notes_on_the_results": {"notes": ["The formation energy is relative to hcp Mg, antiferromagnetic δ-Mn (lower in r²SCAN than its usual form) and rhombohedral Bi.", "Another structure of this formula, one from the Materials Project in space group Amm2, lies 6 meV per atom above the crystal."]}, "run_times": {"relaxation_and_ground_state": ["The learned potential PET-OMat, first guess at the structure, which DFT may not use (16 atoms): 8 s on 4 vCPUs (AMD EPYC).", "r²SCAN single point, 2 runs (16 atoms, spin-polarised): 13 s (48 k-points) and 21 s (144 k-points, light settings) on 4 vCPUs (AMD EPYC).", "r²SCAN single point, 5 runs (spin-polarised): from 22 s (32 atoms, 72 k-points, light settings) to 62 s (32 atoms, 484 k-points) on 16 vCPUs, summing to 3.8 min.", "r²SCAN relaxation, 2 runs (16 atoms, spin-polarised): 17 s (144 k-points, 5 steps) and 49 s (847 k-points, 4 steps) on 16 vCPUs (AMD EPYC).", "r²SCAN single point (32 atoms, 484 k-points, spin-polarised): 8.2 min on 32 vCPUs (Intel Xeon).", "r²SCAN single point with band energies (32 atoms, 484 k-points, bands at 63 k-points, spin-polarised): 2.1 min on 16 vCPUs (AMD EPYC).", "r²SCAN single point with density of states (32 atoms, 50 k-points, 400-point k-mesh for the density of states, spin-polarised): 1.7 min on 16 vCPUs (Intel Xeon).", "r²SCAN+SOC single point with density of states (32 atoms, 50 k-points, 400-point k-mesh for the density of states): 98 s on 16 vCPUs (AMD EPYC).", "Together these used 7.2 vCPU-hours."]}}